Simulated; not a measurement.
{"formula": "CaLa2ZrO6", "space_group": "R-3", "property": "Bader charges", "method": {"name": "r²SCAN, with Bader's analysis of the density", "program": "our DFT code", "known_error": "In our tests on over 100 crystals, our DFT code's and VASP's mean charges of an element differed by 0.01 e in the median, and by about 0.3 e at most, in perchlorates, where our DFT code's match a calculation with all the electrons."}, "notes": ["A Bader charge is not an oxidation state: in a salt it's usually smaller, and in an alloy it also counts how the atoms share the space.", "Our own script averages the atoms' charges, and gives any maximum of the density on a bond between two like atoms of a non-metal or metalloid to those atoms.", "The remaining notes are on the crystal's structure and ground state.", "The gap in r²SCAN is typically 20 to 30% too narrow, by our tests."], "structure": {"cell": {"a": 5.985, "c": 14.381}, "sites": [["Ca", "3a", 0, 0, 0], ["La", "6c", 0, 0, 0.2661], ["Zr", "3b", 0, 0, 0.5], ["O", "18f", 0.04, 0.2999, 0.5868]], "relaxed_in": "r²SCAN", "starting_structure": "a calculated one from the Alexandria database"}, "values": {"mean_charges_e": {"Ca": 1.56, "La": 2.11, "Zr": 2.63, "O": -1.4}, "mean_basin_volumes_Å3": {"Ca": 11.2, "La": 19.6, "Zr": 9.8, "O": 14.7}}, "ground_state": {"method": "r²SCAN", "program": "our DFT code", "energy_above_hull_meV_per_atom": 39, "magnetic_order": "none"}, "run_times": {"this_property": ["Our DFT code, r²SCAN single point with Bader charges (10 atoms, 7×7×7 k-mesh): 17 s on 4 vCPUs (AMD EPYC)."]}}